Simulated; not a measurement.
{"material": "amorphous SiO₂/largely crystalline HfO₂ with an oxide layer of 75% Nb and 25% Al", "family": "dipole layers between amorphous silica and largely crystalline hafnia", "design": {"dopant": "Nb", "codopant": "Al", "share": 25}, "added_cations_1e14_per_cm2": {"Al": 1.81, "Nb": 5.44}, "method": "Learned potentials made this structure. NEP89 quenched the two films, and PET-MAD relaxed them, and then, with every mass set to 25 u, melted the middle of the stack at 5000 K, held it at 3200 K for 4.5 ps, cooled it to 1400 K in 9 ps and then to 100 K, and relaxed it. r²SCAN at 500 eV (PAW, Γ point, dipole correction) then relaxed it for up to 12 steps, towards 0.12 eV/Å. Atoms tagged 0 stayed where the potentials put them, and those tagged 2 moved as one body. The undoped stacks' and crystalline oxides' values were calculated beforehand in the DFT code, with the same PAW files. A threshold shift is the vacuum step of a blank, which is the same stack with a layer of HfO₂, less this stack's.", "check_against_measurements": "This method missed its check: for six elements, differences between mean shifts were 0.32 V off, where 0.25 was allowed and predicting no change gives 0.44. That supports a large change's direction, and not its size. The other quantities are unchecked. Measured with Al alone, in other stacks: +40 mV for each 10¹⁴/cm² (Suarez-Segovia et al., IEEE Electron Device Letters), and +0.12 V for 0.56 nm of its oxide (Zheng et al., IEEE Transactions on Electron Devices, 2022). No measured shift was compared for Nb.", "limits": "There is no silicon channel, gate metal or fixed charge, and the layer was put at the interface by hand. The potentials have no explicit long-range electrostatics. PET-MAD's energies favour large dipoles more than r²SCAN's do, so it probably exaggerates differences between layers. The slab's free faces can set its gap. The melt's height is fixed by an assumed volume for each oxide, which the added thickness mostly repeats.", "note": "This is one small glass. Its step scatters from glass to glass by 0.6 to 1.2 V, depending on the layer, so only the mean of many is a prediction. A state's shares are as the DFT code divides it among the atoms, and another division would give other shares.", "zero_of_the_shifts": "The blank only adds HfO₂ to HfO₂, which should shift nothing, yet its vacuum step lies 0.26 ± 0.05 V from that of the stack with no layer, for an unknown cause. So the zero of these shifts is unsure by about that much, and those from the blank were mostly more negative than the measured ones. This layer's mean shift is negative from the blank and positive from the stack with no layer, so the calculation doesn't show which way it moves a threshold.", "threshold_shift_of_all_cells_V": {"mean": -0.023, "standard_error": 0.067, "cells": 127, "mean_from_the_stack_with_no_layer": 0.238}, "r2SCAN": {"vacuum_step_hafnia_less_silica_eV": -2.868, "slab_gap_eV": 2.198, "highest_filled_state_shares": {"Si": 0.02, "O": 0.96, "Hf": 0.0, "Nb": 0.0, "Al": 0.01}, "lowest_empty_state_shares": {"Si": 0.0, "O": 0.32, "Hf": 0.04, "Nb": 0.64, "Al": 0.0}, "threshold_shift_V": 0.846, "largest_force_left_eV_per_angstrom": 0.101, "dopants": {"Al": {"effective_coordination_number": 4.2, "oxygen_bond_angstrom": 1.778, "share_of_its_oxygens_on_Si": 0.33, "share_of_its_oxygens_on_Hf": 0.67}, "Nb": {"effective_coordination_number": 4.97, "oxygen_bond_angstrom": 1.943, "share_of_its_oxygens_on_Si": 0.09, "share_of_its_oxygens_on_Hf": 0.7}}, "Si_O_Si_bridges": 45, "oxygens_on_one_Si": 6, "O_O_bonds": 0}, "structure_from_the_learned_potentials": {"cell_angstrom": [10.5, 10.5, 30.0], "elements": "Si O Si O Si O Si Si O O O Si O Si O O O Si O O O O Si O Si O O O O Si O O O O O O Si Si Si Si Si O O O O O Si O O O O O O O O O Si O O O Si Si O O O Si O Si O O Si Si O O Hf Hf O O Hf O Hf O O O O Hf Hf O Hf O Hf O O Hf O O O O O Hf O Hf O O O O Hf O O O O Hf O O Hf O O Hf Hf O O Hf O Hf Hf O Hf O O O Hf O O O Hf O O O O O O Hf Hf O Nb O Al O O Nb O O O O O Nb O Nb O O O O Nb O Al O O O O Nb", "tags": "01010000111111011111110110011001001011101000011110000010000101001101001012122112212112211222111221112121111122121111221112221212122122122212122211111111111111111111111111", "positions_angstrom": [[3.743, 9.258, 7.52], [4.076, 4.324, 10.626], [0.996, 9.025, 6.678], [4.098, 1.534, 11.244], [5.669, 6.847, 7.686], [3.729, 0.395, 7.733], [1.188, 6.043, 6.359], [9.689, 3.949, 6.127], [7.362, 6.314, 11.26], [1.754, 8.672, 13.032], [8.597, 2.028, 13.459], [8.769, 1.19, 9.614], [1.231, 7.881, 10.566], [0.576, 4.775, 11.821], [6.398, 7.084, 9.111], [7.408, 5.692, 13.624], [2.092, 4.276, 12.274], [6.352, 4.501, 13.259], [0.351, 4.755, 10.201], [9.349, 10.477, 10.567], [2.223, 7.358, 16.298], [9.827, 3.992, 12.441], [3.985, 4.706, 6.48], [7.602, 10.244, 12.391], [2.485, 1.106, 11.178], [5.349, 4.508, 5.554], [6.988, 3.467, 7.388], [8.782, 2.439, 10.643], [2.527, 4.315, 16.252], [10.188, 5.199, 8.793], [9.614, 4.097, 7.755], [1.905, 0.841, 12.673], [8.946, 6.193, 9.078], [3.477, 3.138, 6.719], [0.568, 6.289, 12.438], [4.702, 2.614, 8.8], [3.524, 5.051, 11.978], [7.535, 7.032, 12.706], [3.849, 2.791, 10.172], [4.295, 1.884, 7.416], [8.573, 2.973, 12.173], [2.595, 9.152, 6.37], [4.532, 5.652, 7.73], [8.241, 4.316, 5.422], [0.747, 9.041, 8.289], [2.217, 2.406, 10.167], [1.68, 7.398, 12.045], [8.06, 8.546, 10.077], [6.488, 8.965, 17.288], [8.18, 1.117, 6.384], [0.695, 7.567, 6.012], [9.844, 1.242, 8.393], [0.072, 10.287, 6.19], [0.232, 5.026, 5.541], [1.993, 10.343, 10.331], [2.716, 5.594, 5.955], [6.854, 4.629, 6.237], [5.634, 1.477, 6.603], [7.288, 1.22, 8.795], [7.066, 3.625, 12.117], [9.772, 1.103, 6.742], [8.486, 9.349, 11.41], [5.046, 8.304, 7.183], [3.22, 8.6, 8.913], [4.805, 4.939, 12.976], [7.78, 6.983, 9.86], [6.85, 6.189, 6.746], [1.77, 8.977, 9.534], [0.929, 5.877, 7.97], [10.278, 2.436, 5.943], [1.261, 10.13, 13.587], [7.044, 1.832, 7.298], [4.171, 1.263, 20.884], [3.02, 3.114, 22.565], [6.422, 8.619, 15.214], [1.772, 6.606, 24.152], [5.875, 4.861, 24.575], [8.612, 4.548, 15.903], [2.563, 10.034, 20.315], [0.625, 4.857, 24.578], [1.772, 3.109, 24.152], [0.104, 5.27, 17.318], [8.27, 3.108, 22.566], [1.66, 1.424, 20.449], [9.407, 1.346, 20.698], [9.683, 8.357, 23.047], [7.022, 3.109, 24.152], [4.178, 1.504, 16.099], [2.706, 3.132, 20.511], [0.627, 8.357, 24.572], [4.434, 8.361, 23.047], [5.549, 10.11, 22.762], [4.162, 4.869, 20.846], [5.457, 4.86, 19.064], [7.139, 5.185, 17.726], [0.627, 1.359, 24.574], [8.269, 6.612, 22.565], [3.633, 9.759, 18.383], [2.106, 1.412, 17.427], [5.452, 8.794, 19.027], [3.068, 4.862, 24.524], [7.651, 6.816, 20.558], [0.298, 6.605, 22.762], [3.503, 5.915, 18.553], [4.043, 8.369, 20.65], [0.942, 10.051, 18.943], [7.922, 10.326, 20.57], [9.289, 8.322, 20.914], [0.3, 3.109, 22.761], [3.018, 10.108, 22.564], [1.161, 6.622, 19.008], [9.684, 4.857, 23.048], [8.731, 9.693, 18.846], [6.482, 3.029, 19.187], [0.353, 1.545, 18.685], [9.657, 0.998, 17.254], [8.319, 1.362, 24.523], [1.77, 10.107, 24.149], [10.343, 8.376, 19.131], [6.359, 7.946, 13.369], [4.509, 9.305, 15.601], [9.684, 1.36, 23.048], [5.876, 1.359, 24.577], [7.02, 6.61, 24.15], [8.049, 3.145, 20.495], [3.069, 8.359, 24.522], [2.734, 6.632, 20.446], [3.068, 1.361, 24.517], [6.873, 1.505, 21.089], [8.316, 4.86, 24.52], [4.434, 4.86, 23.048], [9.478, 4.753, 20.971], [8.319, 8.36, 24.524], [8.268, 10.111, 22.566], [7.872, 0.153, 17.229], [5.548, 3.11, 22.763], [3.019, 6.61, 22.565], [5.877, 8.362, 24.574], [6.922, 4.942, 20.646], [0.296, 10.108, 22.762], [5.976, 6.842, 19.217], [4.436, 1.359, 23.046], [7.022, 10.109, 24.153], [5.548, 6.611, 22.76], [3.252, 10.365, 16.418], [9.8, 7.791, 17.226], [8.566, 0.343, 13.727], [5.066, 3.984, 17.076], [7.728, 10.153, 15.207], [0.059, 4.835, 19.387], [6.718, 8.663, 20.663], [6.311, 0.242, 19.032], [7.625, 7.135, 15.81], [1.54, 4.884, 20.756], [4.031, 2.856, 18.988], [8.722, 6.216, 16.985], [3.126, 6.632, 11.914], [1.993, 5.933, 17.228], [1.48, 3.472, 18.755], [9.466, 3.281, 18.948], [10.195, 10.242, 13.726], [7.15, 1.952, 16.792], [6.981, 3.712, 16.34], [1.53, 8.337, 20.663], [5.564, 1.661, 19.848], [9.015, 6.37, 19.093], [6.225, 3.65, 14.646], [8.823, 8.041, 12.444], [1.948, 10.276, 15.105], [3.373, 2.912, 17.141]]}, "structure_after_r2SCAN": {"cell_angstrom": [10.5, 10.5, 30.0], "elements": "Si O Si O Si O Si Si O O O Si O Si O O O Si O O O O Si O Si O O O O Si O O O O O O Si Si Si Si Si O O O O O Si O O O O O O O O O Si O O O Si Si O O O Si O Si O O Si Si O O Hf Hf O O Hf O Hf O O O O Hf Hf O Hf O Hf O O Hf O O O O O Hf O Hf O O O O Hf O O O O Hf O O Hf O O Hf Hf O O Hf O Hf Hf O Hf O O O Hf O O O Hf O O O O O O Hf Hf O Nb O Al O O Nb O O O O O Nb O Nb O O O O Nb O Al O O O O Nb", "tags": "01010000111111011111110110011001001011101000011110000010000101001101001012122112212112211222111221112121111122121111221112221212122122122212122211111111111111111111111111", "positions_angstrom": [[3.743, 9.258, 7.52], [4.078, 4.323, 10.651], [0.996, 9.025, 6.678], [4.113, 1.534, 11.233], [5.669, 6.847, 7.686], [3.729, 0.395, 7.733], [1.188, 6.043, 6.359], [9.689, 3.949, 6.127], [7.358, 6.348, 11.275], [1.794, 8.699, 13.047], [8.644, 2.078, 13.431], [8.766, 1.207, 9.607], [1.249, 7.898, 10.577], [0.571, 4.821, 11.822], [6.398, 7.084, 9.111], [7.361, 5.749, 13.644], [2.076, 4.297, 12.295], [6.349, 4.529, 13.264], [0.362, 4.778, 10.206], [9.344, 10.501, 10.572], [2.328, 7.596, 16.311], [9.799, 4.073, 12.435], [3.985, 4.706, 6.48], [7.611, 10.28, 12.393], [2.502, 1.113, 11.154], [5.349, 4.508, 5.554], [6.988, 3.467, 7.388], [8.787, 2.468, 10.629], [2.668, 4.52, 16.238], [10.188, 5.199, 8.793], [9.614, 4.097, 7.755], [1.922, 0.869, 12.654], [8.946, 6.193, 9.078], [3.477, 3.138, 6.719], [0.577, 6.33, 12.454], [4.702, 2.614, 8.8], [3.515, 5.052, 11.992], [7.515, 7.08, 12.714], [3.858, 2.796, 10.17], [4.295, 1.884, 7.416], [8.581, 3.023, 12.148], [2.595, 9.152, 6.37], [4.532, 5.652, 7.73], [8.241, 4.316, 5.422], [0.747, 9.041, 8.289], [2.229, 2.421, 10.163], [1.7, 7.424, 12.052], [8.072, 8.55, 10.078], [6.576, 9.118, 17.269], [8.18, 1.117, 6.384], [0.695, 7.567, 6.012], [9.844, 1.242, 8.393], [0.072, 10.287, 6.19], [0.232, 5.026, 5.541], [1.991, 10.354, 10.322], [2.716, 5.594, 5.955], [6.854, 4.629, 6.237], [5.634, 1.477, 6.603], [7.288, 1.22, 8.795], [7.067, 3.662, 12.119], [9.772, 1.103, 6.742], [8.482, 9.37, 11.403], [5.046, 8.304, 7.183], [3.22, 8.6, 8.913], [4.786, 4.92, 13.012], [7.781, 6.988, 9.854], [6.85, 6.189, 6.746], [1.774, 8.984, 9.528], [0.929, 5.877, 7.97], [10.278, 2.436, 5.943], [1.301, 10.164, 13.577], [7.044, 1.832, 7.298], [4.278, 1.492, 20.873], [3.108, 3.329, 22.541], [6.486, 8.772, 15.19], [1.859, 6.821, 24.127], [5.962, 5.076, 24.551], [8.707, 4.704, 15.887], [2.642, 10.23, 20.299], [0.712, 5.072, 24.554], [1.86, 3.323, 24.127], [0.223, 5.475, 17.301], [8.357, 3.323, 22.541], [1.76, 1.638, 20.422], [9.499, 1.551, 20.668], [9.771, 8.571, 23.023], [7.109, 3.324, 24.128], [4.244, 1.656, 16.067], [2.822, 3.334, 20.478], [0.715, 8.572, 24.548], [4.522, 8.575, 23.023], [5.636, 10.325, 22.738], [4.255, 5.058, 20.816], [5.563, 5.086, 19.03], [7.232, 5.398, 17.686], [0.714, 1.574, 24.55], [8.356, 6.827, 22.541], [3.71, 9.932, 18.389], [2.189, 1.606, 17.405], [5.55, 8.997, 19.008], [3.155, 5.077, 24.499], [7.755, 7.024, 20.531], [0.385, 6.82, 22.738], [3.609, 6.132, 18.536], [4.141, 8.573, 20.656], [1.02, 10.257, 18.942], [8.006, 10.539, 20.544], [9.39, 8.51, 20.893], [0.387, 3.324, 22.737], [3.106, 10.323, 22.54], [1.272, 6.823, 18.995], [9.772, 5.072, 23.024], [8.808, 9.857, 18.828], [6.581, 3.25, 19.169], [0.449, 1.755, 18.662], [9.758, 1.161, 17.254], [8.406, 1.577, 24.499], [1.858, 10.322, 24.124], [10.427, 8.573, 19.096], [6.356, 8.013, 13.389], [4.57, 9.478, 15.624], [9.772, 1.574, 23.023], [5.964, 1.574, 24.553], [7.108, 6.824, 24.126], [8.142, 3.364, 20.469], [3.156, 8.574, 24.498], [2.836, 6.845, 20.423], [3.156, 1.576, 24.492], [6.963, 1.719, 21.058], [8.403, 5.075, 24.496], [4.522, 5.075, 23.024], [9.561, 4.992, 20.949], [8.407, 8.574, 24.499], [8.356, 10.325, 22.542], [7.977, 0.308, 17.192], [5.636, 3.324, 22.739], [3.107, 6.824, 22.541], [5.965, 8.577, 24.55], [7.009, 5.156, 20.628], [0.383, 10.323, 22.737], [6.085, 7.052, 19.201], [4.524, 1.574, 23.022], [7.11, 10.324, 24.128], [5.635, 6.826, 22.736], [3.295, 10.518, 16.403], [9.9, 7.975, 17.198], [8.621, 0.401, 13.682], [5.172, 4.169, 17.066], [7.793, 10.29, 15.191], [0.175, 5.051, 19.37], [6.815, 8.875, 20.647], [6.408, 0.44, 19.005], [7.734, 7.311, 15.767], [1.631, 5.095, 20.746], [4.132, 2.995, 18.942], [8.821, 6.391, 16.942], [3.137, 6.637, 11.935], [2.101, 6.139, 17.196], [1.596, 3.696, 18.74], [9.576, 3.498, 18.937], [10.234, 10.262, 13.725], [7.261, 2.116, 16.835], [7.075, 3.866, 16.338], [1.626, 8.537, 20.642], [5.657, 1.873, 19.805], [9.111, 6.563, 19.058], [6.299, 3.68, 14.664], [8.81, 8.078, 12.461], [1.997, 10.375, 15.092], [3.48, 3.08, 17.094]]}, "run_times": ["melt and quench of 2 cells with the learned potential PET-MAD, 64 runs (170 atoms): 2,141 to 6,332 s each on 4 vCPUs (AMD EPYC, Intel Xeon).", "r²SCAN relaxation, 128 runs (170 atoms): 119 to 1,205 s each on 16 vCPUs (AMD EPYC, Intel Xeon).", "HSE06 single point, 4 runs (170 atoms): 407 to 812 s each on 16 vCPUs (AMD EPYC)."]}